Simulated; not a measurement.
{"formula": "Sc4NiPd2Ag", "space_group": "R-3m", "property": "Bader charges", "method": {"name": "r²SCAN, with Bader's analysis of the density", "program": "our DFT code", "known_error": "In our tests on over 100 crystals, our DFT code's and VASP's mean charges of an element differed by 0.01 e in the median, and by about 0.3 e at most, in perchlorates, where our DFT code's match a calculation with all the electrons."}, "notes": ["A Bader charge is not an oxidation state: in a salt it's usually smaller, and in an alloy it also counts how the atoms share the space.", "Our own script averages the atoms' charges, and gives any maximum of the density on a bond between two like atoms of a non-metal or metalloid to those atoms.", "Electrons between the atoms, as in an electride, count as an atom's unless the density has a maximum there."], "values": {"mean_charges_e": {"Sc": 1.56, "Ni": -1.48, "Pd": -1.76, "Ag": -1.23}, "mean_basin_volumes_Å3": {"Sc": 11.2, "Ni": 21.7, "Pd": 26.0, "Ag": 24.3}}, "structure": {"cell": {"a": 4.656, "c": 22.798}, "sites": [["Sc", "6c", 0, 0, 0.1194], ["Sc", "6c", 0, 0, 0.3704], ["Ni", "3a", 0, 0, 0], ["Pd", "6c", 0, 0, 0.2493], ["Ag", "3b", 0, 0, 0.5]], "relaxed_in": "r²SCAN", "starting_structure": "a calculated one from the Alexandria database"}, "ground_state": {"method": "r²SCAN", "program": "our DFT code", "energy_above_hull_meV_per_atom": 15, "magnetic_order": "none"}, "run_times": {"this_property": ["Our DFT code, r²SCAN single point with Bader charges (8 atoms, 784 k-points): 23 s on 4 vCPUs (AMD EPYC)."]}}